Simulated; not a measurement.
{"series": "dissociative adsorption, as the strain changes (reaction: SiH₃CH₃(g) → SiH₂CH₃* + H*; crystal: Si; face: (001)-2×1; cover of the other sites: none; at the two atoms of one dimer (bare Si and bare Si))", "what_changes": "the strain", "about": "These values are gathered from the members' own records, and the series may have further members that aren't given here. A pair of members is compared in the methods that have both. The methods disagree on it if two put it in opposite orders, each by more than any stated margin, and it's otherwise too close to tell if one is within that margin. Signs are counted likewise. A percentage is null where the mean size is within the margin. Agreement between methods doesn't show that they're right.", "quantities": [{"quantity": "the barrier from the lowest earlier minimum on the surface to the saddle, in eV"}, {"quantity": "the largest rise on the whole way from the reactants to the products, any desorption included, in eV"}, {"quantity": "the saddle's energy from the gas, in eV"}, {"quantity": "the adsorption energy, in eV", "methods_and_checks": ["Plane-wave PAW DFT on slabs in the DFT code, with no zero-point terms. A learned potential proposed the structures, r²SCAN+rVV10 converged them, and any other method is a single point on those. This sort of step missed our check against measurements. Against 3 measured activation energies of hydrides' and HCl's sticking on Si(001) and Ge(001), with zero-point terms added and the lowest of our mechanisms for each, r²SCAN+rVV10 was off by 0.33 eV on average (98% of their mean size), and too low in each. On the same structures the error was 0.26 eV (77%) in HSE06-D3(BJ), 0.21 eV (62%) in rev-vdW-DF2, 0.19 eV (57%) in RPBE. An apparent activation energy of sticking is only a rough measure of the saddle's energy from the gas. RPBE has no dispersion term, so can put a state that dispersion binds, as it does a large adsorbed molecule, far too high. The methods' agreement is therefore also counted without it."], "members": [{"member": "strained by −3.0% in its plane", "r²SCAN+rVV10": -0.58, "HSE06-D3(BJ)": -0.71, "rev-vdW-DF2": -0.52, "RPBE": -0.03}, {"member": "strained by −1.5% in its plane", "r²SCAN+rVV10": -0.58, "HSE06-D3(BJ)": -0.69, "rev-vdW-DF2": -0.52, "RPBE": -0.05}, {"member": "none", "r²SCAN+rVV10": -0.61, "HSE06-D3(BJ)": -0.73, "rev-vdW-DF2": -0.56, "RPBE": 0.07}, {"member": "strained by +1.5% in its plane", "r²SCAN+rVV10": -0.64, "HSE06-D3(BJ)": -0.75, "rev-vdW-DF2": -0.6, "RPBE": 0.04}, {"member": "strained by +3.0% in its plane", "r²SCAN+rVV10": -0.62, "HSE06-D3(BJ)": -0.72, "rev-vdW-DF2": -0.57, "RPBE": 0.04}], "agreement": {"margin": 0.03, "all methods but RPBE": {"on_each_member's_sign": {"agree": 5, "disagree": 0}, "on_each_pair's_order": {"agree": 2, "disagree": 0, "too_close_to_tell": 8}}, "all methods": {"on_each_member's_sign": {"agree": 1, "disagree": 3, "too_close_to_tell": 1}, "on_each_pair's_order": {"agree": 0, "disagree": 6, "too_close_to_tell": 4}}, "HSE06-D3(BJ) against r²SCAN+rVV10": {"on_each_member's_sign": {"agree": 5, "disagree": 0}, "on_each_pair's_order": {"agree": 2, "disagree": 0, "too_close_to_tell": 8}, "mean_difference": -0.114, "mean_absolute_difference_as_percent_of_the_mean_size": 18.8, "mean_absolute_difference_in_changes_between_members_as_percent_of_their_mean_size": 43.8}, "rev-vdW-DF2 against r²SCAN+rVV10": {"on_each_member's_sign": {"agree": 5, "disagree": 0}, "on_each_pair's_order": {"agree": 4, "disagree": 0, "too_close_to_tell": 6}, "mean_difference": 0.052, "mean_absolute_difference_as_percent_of_the_mean_size": 8.6, "mean_absolute_difference_in_changes_between_members_as_percent_of_their_mean_size": 31.2}, "RPBE against r²SCAN+rVV10": {"on_each_member's_sign": {"agree": 1, "disagree": 3, "too_close_to_tell": 1}, "on_each_pair's_order": {"agree": 0, "disagree": 4, "too_close_to_tell": 6}, "mean_difference": 0.62, "mean_absolute_difference_as_percent_of_the_mean_size": 102.3, "mean_absolute_difference_in_changes_between_members_as_percent_of_their_mean_size": 268.7}}}, {"quantity": "the reaction energy, in eV", "methods_and_checks": ["Plane-wave PAW DFT on slabs in the DFT code, with no zero-point terms. A learned potential proposed the structures, r²SCAN+rVV10 converged them, and any other method is a single point on those. This sort of step missed our check against measurements. Against 3 measured activation energies of hydrides' and HCl's sticking on Si(001) and Ge(001), with zero-point terms added and the lowest of our mechanisms for each, r²SCAN+rVV10 was off by 0.33 eV on average (98% of their mean size), and too low in each. On the same structures the error was 0.26 eV (77%) in HSE06-D3(BJ), 0.21 eV (62%) in rev-vdW-DF2, 0.19 eV (57%) in RPBE. An apparent activation energy of sticking is only a rough measure of the saddle's energy from the gas. RPBE has no dispersion term, so can put a state that dispersion binds, as it does a large adsorbed molecule, far too high. The methods' agreement is therefore also counted without it."], "members": [{"member": "strained by −3.0% in its plane", "r²SCAN+rVV10": -2.29, "HSE06-D3(BJ)": -2.39, "rev-vdW-DF2": -2.07, "RPBE": -1.56}, {"member": "strained by −1.5% in its plane", "r²SCAN+rVV10": -2.32, "HSE06-D3(BJ)": -2.41, "rev-vdW-DF2": -2.1, "RPBE": -1.61}, {"member": "none", "r²SCAN+rVV10": -2.34, "HSE06-D3(BJ)": -2.41, "rev-vdW-DF2": -2.12, "RPBE": -1.67}, {"member": "strained by +1.5% in its plane", "r²SCAN+rVV10": -2.38, "HSE06-D3(BJ)": -2.44, "rev-vdW-DF2": -2.15, "RPBE": -1.7}, {"member": "strained by +3.0% in its plane", "r²SCAN+rVV10": -2.4, "HSE06-D3(BJ)": -2.45, "rev-vdW-DF2": -2.17, "RPBE": -1.73}], "agreement": {"margin": 0.03, "all methods but RPBE": {"on_each_member's_sign": {"agree": 5, "disagree": 0}, "on_each_pair's_order": {"agree": 4, "disagree": 0, "too_close_to_tell": 6}}, "all methods": {"on_each_member's_sign": {"agree": 5, "disagree": 0}, "on_each_pair's_order": {"agree": 4, "disagree": 0, "too_close_to_tell": 6}}, "HSE06-D3(BJ) against r²SCAN+rVV10": {"on_each_member's_sign": {"agree": 5, "disagree": 0}, "on_each_pair's_order": {"agree": 4, "disagree": 0, "too_close_to_tell": 6}, "mean_difference": -0.074, "mean_absolute_difference_as_percent_of_the_mean_size": 3.2, "mean_absolute_difference_in_changes_between_members_as_percent_of_their_mean_size": 46.4}, "rev-vdW-DF2 against r²SCAN+rVV10": {"on_each_member's_sign": {"agree": 5, "disagree": 0}, "on_each_pair's_order": {"agree": 6, "disagree": 0, "too_close_to_tell": 4}, "mean_difference": 0.224, "mean_absolute_difference_as_percent_of_the_mean_size": 9.5, "mean_absolute_difference_in_changes_between_members_as_percent_of_their_mean_size": 10.7}, "RPBE against r²SCAN+rVV10": {"on_each_member's_sign": {"agree": 5, "disagree": 0}, "on_each_pair's_order": {"agree": 6, "disagree": 0, "too_close_to_tell": 4}, "mean_difference": 0.692, "mean_absolute_difference_as_percent_of_the_mean_size": 29.5, "mean_absolute_difference_in_changes_between_members_as_percent_of_their_mean_size": 57.1}}}]}